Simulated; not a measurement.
{"formula": "Sc2Fe3Si5", "space_group": "P4/mnc", "property": "electric field gradients and quadrupole couplings", "method": {"name": "r²SCAN", "program": "dft", "known_error": "In our tests on 74 crystals, none a known magnet or with a U, 83 quadrupole couplings lay typically 10% from the measured ones, but small ones can be far off, and in four salts with nearly degenerate d orbitals Fe's Mössbauer splittings were mostly 1.6 to 3 times too large."}, "notes": ["The gradients are for atoms at rest. Vzz is the tensor's principal value of largest size. A coupling is the size of eQVzz/h, for the isotope's tabulated quadrupole moment Q (Stone, IAEA, INDC(NDS)-0833, 2021). A site's number counts its element's sites in the structure's order.", "The gradients are those of the magnetic state, whose order, uneven filling of the orbitals or slight distortion can give a site a gradient or an asymmetry that the structure's symmetry forbids. Where it makes a site's atoms differ, the largest is given. An NQR line leaves out the hyperfine field of that order, which would split it."], "caution": "The crystal's structure or ground state is in some doubt; see the notes after the results.", "structure": {"cell": {"a": 10.092, "c": 5.244}, "sites": [["Sc", "8h", 0.069, 0.2367, 0], ["Fe", "4d", 0, 0.5, 0.25], ["Fe", "8h", 0.3564, 0.623, 0], ["Si", "4e", 0, 0, 0.2492], ["Si", "8g", 0.1775, 0.6775, 0.25], ["Si", "8h", 0.1812, 0.4732, 0]], "relaxed_in": "r²SCAN", "starting_structure": "a calculated one from the Materials Project"}, "values": {"sites": {"Sc": {"Vzz_1e21_V_per_m2": 2.45, "asymmetry": 0.48, "Vzz_axis": "at right angles to c", "isotope": "45Sc", "quadrupole_coupling_size_MHz": 13.0, "highest_NQR_line_MHz": 2.73}, "Fe1": {"Vzz_1e21_V_per_m2": -3.2, "asymmetry": 0.43}, "Fe2": {"Vzz_1e21_V_per_m2": -1.91, "asymmetry": 0.06}, "Si1": {"Vzz_1e21_V_per_m2": 3.07, "asymmetry": 0.0}, "Si2": {"Vzz_1e21_V_per_m2": 3.98, "asymmetry": 0.75}, "Si3": {"Vzz_1e21_V_per_m2": -4.73, "asymmetry": 0.35}}}, "ground_state": {"method": "r²SCAN", "program": "dft", "energy_above_hull_meV_per_atom": 0, "magnetic_order": "antiferromagnetic", "kind_of_order_is_decided_in_this_method": false}, "notes_on_the_results": {"notes": ["At Fe1, Fe2, Si1, Si2 and Si3, a coarser mesh of k-points may change the gradient by up to a quarter, or by 0.04 × 10²¹ V/m² where it is small.", "The remaining notes are on the crystal's structure and ground state.", "The magnetic order is undecided, since the lowest states are too close to rank with confidence. DFT often gives a metal weak moments that the real one lacks, so this one's may not be real."]}, "run_times": {"this_property": ["r²SCAN single point with electric field gradients, 2 runs (40 atoms, spin-polarised): 99 s (90 k-points) and 2.4 min (180 k-points) on 16 vCPUs (AMD EPYC)."]}}